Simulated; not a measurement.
{"formula": "Sr2RhTiO6", "space_group": "C2/m", "property": "magnetic ground state among collinear orders", "method": {"name": "r²SCAN", "program": "dft", "known_error": "On oxides and halides that come out as metals without a U in our tests, it told rightly whether a magnet has a net moment or is an antiferromagnet in 25 of 44, and gave moments to 32 of 38 that have no magnetic order. Its competing phases and elements may have used one too. Put on one zero, their energies agreed within 0.13 meV per atom in nine of ten, but about one magnetic run in fifty ended in another state."}, "notes": ["The moments are spins alone, and a site's is that within a sphere whose radius is about 0.4 of its atom's shortest bond. That holds only a third to three quarters of a 4d or 5d ion's spin.", "A label such as O1 counts that element's sites, in the structure's order.", "Without a U, r²SCAN can turn an insulating oxide or halide with moments into a metal.", "r²SCAN can give a metal moments that are too large, or that the real one lacks, and can choose the wrong order."], "caution": "Some of these results are doubtful; see the notes after them.", "values": {"magnetic_order": "ferromagnetic", "kind_of_order_is_decided_in_this_method": true, "net_moment_μB_per_formula_unit": 1.0, "magnetisation_T": 0.098, "site_moments_μB": {"Rh": 0.48, "Ti": -0.04, "O1": 0.07, "O2": 0.07}, "spin_polarisation_at_fermi_level_percent": -98, "whole_band_gap_of_the_insulating_spin_eV": 1.62, "list_of_orders": [{"order": "parallel spins", "energy_meV_per_magnetic_atom": 0}, {"order": "spins opposed in 3/10 of the Rh–Rh pairs at 5.52 Å and none at 5.54 Å", "energy_meV_per_magnetic_atom": 14.7}, {"order": "spins opposed in 2/5 of the Rh–Rh pairs at 5.52 Å and all at 5.54 Å (0.3 μB on Rh)", "energy_meV_per_magnetic_atom": 31}, {"order": "spins opposed in 3/5 of the Rh–Rh pairs at 5.52 Å and none at 5.54 Å (0.3 μB on Rh)", "energy_meV_per_magnetic_atom": 31}]}, "structure": {"cell": {"a": 9.573, "b": 5.521, "c": 5.541, "beta": 125.37}, "sites": [["Sr", "4i", 0.2501, 0, 0.7507], ["Rh", "2a", 0, 0, 0], ["Ti", "2d", 0, 0.5, 0.5], ["O", "4i", 0.2523, 0, 0.2827], ["O", "8j", 0.0155, 0.252, 0.7633]], "relaxed_in": "r²SCAN", "starting_structure": "a calculated one, made by putting other elements into a structure from the Materials Project or the Crystallography Open Database and relaxing it with the learned potential PET-OMat"}, "ground_state": {"method": "r²SCAN", "program": "dft", "energy_above_hull_meV_per_atom": 0}, "notes_on_the_results": {"notes": ["By their coarse meshes of k-points, the list's energies can be several meV off.", "The polarisation is averaged over about 0.1 eV, and is negative since it favours the minority spin.", "This is the lowest state found from 11 collinear starts. The list's distances and energies, per Rh, are from rougher runs with fewer k-points, on the structure relaxed from parallel spins. With the two compared states relaxed and with the full k-points, the best other state of short period lies 28 meV per Rh higher. An order that turns over less often, as with two layers up and two down, lies closer to parallel spins, at +18.1 meV per Rh with the full k-points, but isn't counted as the best other state. The list leaves out further states, from +36 up.", "It is a half-metal, with its gap in the majority spin.", "The ground state leaves out spin–orbit coupling, which is strong on Rh, and can change or remove the moments, and with them the order and any gap."]}}